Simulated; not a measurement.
{"formula": "Na2H2S", "space_group": "I4/mmm", "property": "effective masses", "method": {"name": "r²SCAN without spin–orbit coupling or phonons, as the bare bands' conductivity masses, averaged over each edge's carriers at 300 K", "program": "The DFT code and BoltzTraP2 26.3.1", "known_error": "In our tests against HSE06 with spin–orbit coupling, r²SCAN's mean masses were 8% off for the electrons of 12 semiconductors and 13% off for the holes of nine, which were mostly too light."}, "notes": ["A carrier's mass is the harmonic mean over directions.", "The distance to the next band is the least at one k-point, among the states within 0.1 eV of the edge.", "Spin–orbit coupling splits a degenerate valence top, and can make the holes' density-of-states mass lighter.", "Coordinates of k are in the reciprocal axes of the conventional cell.", "The remaining notes are on the crystal's structure and ground state.", "The gap in r²SCAN is typically 20 to 30% too narrow, by our tests."], "values": {"electron_mass_mₑ": 0.45, "electron_masses_by_direction_mₑ": {"in the ab plane": 0.6, "along c": 0.3}, "electron_density_of_states_mass_mₑ": 1.3, "effective_density_of_conduction_states_at_300_K_per_cm3": 3.5e+19, "conduction_bottom_at": "zone-boundary point k = (0.5, 0, 0.5)", "distance_to_the_next_conduction_band_eV": 1.55, "hole_mass_mₑ": 2.1, "hole_masses_by_direction_mₑ": {"in the ab plane": 4.1, "along c": 1.1}, "hole_density_of_states_mass_mₑ": 13, "effective_density_of_valence_states_at_300_K_per_cm3": 1.1e+21, "valence_top_at": "Γ", "distance_to_the_next_valence_band_eV": 0.0}, "structure": {"cell": {"a": 4.764, "c": 6.423}, "sites": [["Na", "4d", 0, 0.5, 0.25], ["H", "4e", 0, 0, 0.4414], ["S", "2a", 0, 0, 0]], "relaxed_in": "r²SCAN", "starting_structure": "a calculated one from the Alexandria database"}, "ground_state": {"method": "r²SCAN", "program": "dft", "energy_above_hull_meV_per_atom": 39, "magnetic_order": "none"}, "notes_on_the_results": {"notes": ["Two bands meet at the valence top, to within 5 meV."]}, "run_times": {"this_property": ["r²SCAN single point with band energies, 7 runs (5 atoms, 5×5×5 k-mesh): from 5 s (bands at 1 k-point) to 8 s (bands at 222 k-points) on 4 vCPUs (Intel Xeon), summing to 45 s.", "BoltzTraP2, band interpolation and Boltzmann transport (5 atoms, 4 bands, 808 irreducible k-points): 43 s on 4 vCPUs (AMD EPYC).", "Together these used 5.9 vCPU-minutes."]}}